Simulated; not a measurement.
{"formula": "Mg3Au4Ga2", "space_group": "C2/m", "property": "orbital make-up of the electronic states", "method": {"name": "r²SCAN, with Löwdin's projections of the states", "program": "our DFT code", "known_error": "In our tests on 61 crystals, our DFT code and VASP agreed within 0.05 eV on a centre and 1 point on a share nine times in ten, but another choice of orbitals often changes a share by 10 to 60% of itself, and typically moves a centre by 0.1 eV, or by 0.3 for an early metal's d and 0.7 for a metal's p."}, "notes": ["Our DFT code projects the states on free atoms' orbitals, made orthogonal by Löwdin's method, and our own script averages over energy, so counts and shares are approximate.", "A shell's centre is the mean energy of the middle 80% of its filled states, over all its element's atoms, and its marks are the means around their 10% and 90% points. Its count includes its share of the bonds, so a formally empty shell has one too.", "Energies are from the Fermi level, and states are counted down to −12 eV, or −17 for Ga 4s and Ga 4p. A shell may have gaps between its marks, so its centre is a mean and needn't be a level. Weight in a distant band can pull a mark far out, and the centre too.", "Densities of states are of both spins, and are converged to about 5%, except beside narrow peaks and in dips. Those at the Fermi level are averaged over about 0.1 eV, so beside a steep edge they take in its tail.", "These states are calculated without spin–orbit coupling, which would split Au 5d."], "caution": "Some of these results are doubtful; see the notes after them.", "structure": {"cell": {"a": 7.97, "b": 4.571, "c": 9.114, "beta": 101.89}, "sites": [["Mg", "2a", 0, 0, 0], ["Mg", "4i", 0.3861, 0, 0.2218], ["Au", "4i", 0.075, 0, 0.3317], ["Au", "4i", 0.3086, 0, 0.9084], ["Ga", "4i", 0.2418, 0, 0.6069]], "relaxed_in": "r²SCAN", "starting_structure": "a calculated one from the Alexandria database"}, "values": {"filled_shells": {"Au 5d": {"electrons_per_atom": 9.7, "centre_eV": -5.26, "lower_mark_eV": -6.3, "upper_mark_eV": -4.0}, "Ga 4s": {"electrons_per_atom": 1.4, "centre_eV": -6.55, "lower_mark_eV": -9.5, "upper_mark_eV": -1.4}, "Ga 4p": {"electrons_per_atom": 2.6, "centre_eV": -3.62, "lower_mark_eV": -7.5, "upper_mark_eV": -0.6}}, "states_at_the_fermi_level_per_eV_per_atom": 0.27, "mean_states_per_eV_per_atom_in_ranges_from_the_fermi_level": {"−1.5 to 0 eV": 0.29, "−0.3 to 0 eV": 0.28, "0 to 0.3 eV": 0.27, "0 to 1.5 eV": 0.26}, "shares_at_the_fermi_level_percent": {"Ga 4p": 36, "Au 5d": 10, "Ga 4s": 7, "the rest": 48}, "states_at_the_fermi_level_per_eV_per_atom_of_its_element": {"Au 5d": 0.059, "Ga 4s": 0.084, "Ga 4p": 0.43}}, "ground_state": {"method": "r²SCAN", "program": "our DFT code", "energy_above_hull_meV_per_atom": 33, "magnetic_order": "none"}, "notes_on_the_results": {"notes": ["Within 1.5 eV of the Fermi level the density of states, per eV and atom and averaged over about 0.1 eV, is highest (0.32) at −1.15 eV. Within 1.5 eV of the Fermi level it is lowest (0.21) at +1.00 eV.", "The rest of the states lies in shells that aren't named, such as most elements' outer s, or in no orbital, as between the atoms. At the Fermi level it is so large that the named shells are a poor description. Most metals' empty p shells aren't projected on, so their neighbours' counts and shares take in part of that weight."]}, "run_times": {"this_property": ["Our DFT code, r²SCAN single point with density of states (9 atoms, 324 k-points, 2,312-point k-mesh for the density of states): 38 s on 16 vCPUs (AMD EPYC)."]}}